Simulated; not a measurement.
{"formula": "Li5PtO4", "space_group": "P-1", "property": "effective masses", "method": {"name": "r²SCAN without spin–orbit coupling or phonons, as the bare bands' conductivity masses, averaged over each edge's carriers at 300 K", "program": "The DFT code and BoltzTraP2 26.3.1"}, "notes": ["A carrier's mass is the harmonic mean over directions.", "The distance to the next band is the least at one k-point, among the states within 0.1 eV of the edge.", "Spin–orbit coupling on its heavy atoms can change the masses markedly.", "The moments are held in their order, which a real crystal may have lost at 300 K. Another order, even of nearly the same energy, can halve or double a heavy mass.", "The remaining notes are on the crystal's structure and ground state.", "The magnetic orders were compared without spin–orbit coupling, which is strong on Pt, and can change which is lowest.", "r²SCAN can choose the wrong magnetic order, or give one to a crystal that really has none."], "caution": "Some of these results are doubtful; see the notes after them.", "structure": {"cell": {"a": 3.492, "b": 5.002, "c": 5.632, "alpha": 89.57, "beta": 75.45, "gamma": 82.83}, "sites": [["Li", "1a", 0, 0, 0], ["Li", "2i", 0.3112, 0.9966, 0.3525], ["Li", "2i", 0.3116, 0.4763, 0.8549], ["Pt", "1g", 0, 0.5, 0.5], ["O", "2i", 0.1487, 0.1744, 0.6765], ["O", "2i", 0.2303, 0.3163, 0.1714]], "relaxed_in": "r²SCAN", "starting_structure": "a calculated one from the Alexandria database"}, "values": {"electron_mass_mₑ": 19, "electron_masses_by_direction_mₑ": {"at 13° from the normal to the ab plane": 14, "at 16° from the normal to the ac plane": 18, "at 19° from a": 32}, "electron_density_of_states_mass_mₑ": 16, "effective_density_of_conduction_states_at_300_K_per_cm3": 1.6e+21, "distance_to_the_next_conduction_band_of_its_spin_eV": 2.74, "hole_mass_mₑ": 3.6, "hole_masses_by_direction_mₑ": {"at 7° from [10−1]": 2.4, "at 22° from [101]": 3.8, "at 10° from the normal to the ac plane": 7.0}, "hole_density_of_states_mass_mₑ": 3.7, "effective_density_of_valence_states_at_300_K_per_cm3": 1.8e+20, "distance_to_the_next_valence_band_of_its_spin_eV": 0.11}, "ground_state": {"method": "r²SCAN", "program": "dft", "energy_above_hull_meV_per_atom": 75, "magnetic_order": "antiferromagnetic"}, "notes_on_the_results": {"notes": ["HSE06 puts a band edge in another valley, so the masses may differ from these.", "The gap of these bands, 0.26 eV, is well under HSE06's, 1.51, but HSE06 can overstate the gaps of such compounds, so either may be the nearer.", "The real crystal may be a metal, without these band edges.", "The magnetic cell is twice as large as the crystal's primitive cell. That folds the bands, so the next band can be the same one, brought from another wavevector.", "The remaining notes are on the crystal's structure and ground state.", "Without a U, the gap in r²SCAN of a compound with moments on an open d shell can be several times too narrow."], "on_the_method": {"known_error": "We have no test on magnets or on bands as narrow as its electrons' and holes', whose masses depend strongly on the functional, and whose real carriers often hop as small polarons."}}, "run_times": {"this_property": ["r²SCAN single point with band energies, 5 runs (20 atoms, 540 k-points, spin-polarised): from 37 s (bands at 1 k-point) to 95 s (bands at 320 k-points) on 16 vCPUs (Intel Xeon), summing to 5.4 min.", "BoltzTraP2, band interpolation and Boltzmann transport (20 atoms, 10 bands, 401 irreducible k-points): 8 s on 4 vCPUs (AMD EPYC).", "Together these used 87 vCPU-minutes."]}}